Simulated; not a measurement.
{"formula": "NiIr5", "space_group": "Amm2", "property": "relaxed structure and formation energy", "method": {"name": "r²SCAN", "program": "dft", "known_error": "On magnetic metals in our tests, it missed measured formation enthalpies by 0.08 eV per atom and volumes by 2% on average. Its competing phases and elements may have used any of our builds. Put on one zero, their energies agreed within 0.13 meV per atom in nine of ten, but about one magnetic run in fifty ended in another state."}, "notes": ["A learned potential took the relaxation's first steps, and DFT finished it. No distortion of lower symmetry was looked for, except any that an order of spins or orbitals brings, so the crystal may be unstable against one.", "The values with spin–orbit coupling rest on a further run, with no atom moved and the spins started along c. All the others leave it out.", "The hull is built from a list of measured and predicted phases of these elements, in the same method. Most of those were relaxed by a learned potential and then loosely by DFT, which in a few left the potential's cell as it was.", "In our tests the cohesive energies of 22 transition metals missed by 0.4 eV per atom on average, and a compound carries its elements' errors in proportion.", "The states at the Fermi level are averaged over about 0.1 eV.", "A label such as Ir1 counts that element's sites, in the structure's order.", "The formation energy is relative to ferromagnetic fcc Ni and fcc Ir.", "r²SCAN can give a metal moments that are too large, or that the real one lacks, and can choose the wrong order."], "values": {"formation_energy_eV_per_atom": 0.076, "energy_above_hull_meV_per_atom": 83, "cohesive_energy_eV_per_atom": 6.64, "band_gap_eV": 0.0, "states_at_fermi_level_per_eV_per_atom": 1.02, "unenhanced_sommerfeld_coefficient_mJ_per_K2_per_mol_of_atoms": 2.41, "density_g_per_cm3": 20.53, "volume_Å3_per_atom": 13.75, "magnetic_order": "antiferromagnetic", "kind_of_order_is_decided_in_this_method": true, "net_moment_μB_per_formula_unit": 0.0, "formation_energy_with_spin_orbit_eV_per_atom": 0.07, "band_gap_with_spin_orbit_eV": 0.0, "states_at_fermi_level_with_spin_orbit_per_eV_per_atom": 1.06, "dimensions_of_bonding": 3, "is_polar": true, "nearest_neighbours_Å": {"Ir–Ir": 2.63, "Ni–Ir": 2.64}, "neighbours": {"Ni": "10 Ir (2 at 2.64, 2 at 2.65 and 6 at 2.67 Å) and 2 Ni at 2.72 Å [anticuboctahedron]", "Ir1": "10 Ir at 2.66 to 2.77 Å and 2 Ni at 2.67 Å [anticuboctahedron]", "Ir2": "2 Ni at 2.65 Å and 10 Ir at 2.68 to 2.77 Å [anticuboctahedron]", "Ir3": "10 Ir at 2.63 to 2.76 Å and 2 Ni at 2.64 Å [anticuboctahedron]", "Ir4": "8 Ir at 2.63 to 2.72 Å and 4 Ni at 2.67 Å [anticuboctahedron]", "Ir5": "12 Ir at 2.68 to 2.76 Å [anticuboctahedron]"}, "lowest_mixture_of_other_formulas": [{"formula": "Ir", "share_of_atoms": 0.667}, {"formula": "NiIr", "space_group": "I4_1/amd", "share_of_atoms": 0.333, "formation_energy_eV_per_atom": -0.021, "structure_is_from": "Alexandria"}], "energy_above_that_mixture_meV_per_atom": 83}, "structure": {"cell": {"a": 4.347, "b": 2.718, "c": 13.965}, "sites": [["Ni", "2a", 0, 0, 0], ["Ir", "2a", 0, 0, 0.3356], ["Ir", "2a", 0, 0, 0.6628], ["Ir", "2b", 0.5, 0, 0.1068], ["Ir", "2b", 0.5, 0, 0.4459], ["Ir", "2b", 0.5, 0, 0.7787]], "relaxed_in": "r²SCAN", "before_relaxation": {"source": "a calculated one from the Alexandria database", "space_group": "Amm2", "cell": {"a": 4.39, "b": 2.742, "c": 14.056}, "sites": [["Ni", "2a", 0, 0, 0], ["Ir", "2a", 0, 0, 0.3339], ["Ir", "2a", 0, 0, 0.6618], ["Ir", "2b", 0.5, 0, 0.1052], ["Ir", "2b", 0.5, 0, 0.4445], ["Ir", "2b", 0.5, 0, 0.7781]]}}, "notes_on_the_results": {"notes": ["Another structure of this formula, one from Alexandria in space group Pmmn, lies 46 meV per atom below the crystal. That structure has a formation energy of 0.031 eV per atom and 13.7 Å³ per atom, and is listed with 12 atoms in its primitive cell. On its own mesh of k-points, that structure's gap is zero in r²SCAN."]}, "run_times": {"relaxation_and_ground_state": ["The learned potential PET-OMat, first guess at the structure, which DFT may not use (6 atoms): 10 s on 4 vCPUs (Intel Xeon).", "r²SCAN single point, 10 runs: from 10 s (6 atoms, 360 k-points, light settings) to 66 s (12 atoms, 225 k-points, spin-polarised, light settings) on 4 vCPUs, summing to 4.5 min.", "r²SCAN single point, 4 runs (spin-polarised): from 16 s (12 atoms, 240 k-points, light settings) to 71 s (24 atoms, 160 k-points, light settings) on 16 vCPUs (AMD EPYC), summing to 2.3 min.", "r²SCAN relaxation (6 atoms, 450 k-points, spin-polarised, 5 steps): 12 s on 16 vCPUs (AMD EPYC).", "r²SCAN single point (24 atoms, 100 k-points, spin-polarised, light settings): 59 s on 16 vCPUs (AMD EPYC).", "r²SCAN single point (12 atoms, 180 k-points, spin-polarised, light settings): 5.3 min on 4 vCPUs (Intel Xeon).", "r²SCAN single point with band energies (12 atoms, 540 k-points, bands at 247 k-points, spin-polarised): 59 s on 16 vCPUs (AMD EPYC).", "r²SCAN single point with density of states (12 atoms, 144 k-points, 1,152-point k-mesh for the density of states, spin-polarised): 52 s on 16 vCPUs (Intel Xeon).", "r²SCAN+SOC single point with density of states (12 atoms, 144 k-points, 1,152-point k-mesh for the density of states): 1.7 min on 16 vCPUs (AMD EPYC).", "Together these used 2.5 vCPU-hours."]}}